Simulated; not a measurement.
{"material": "amorphous C₄₄B₃₅Si₂₁ at 2.629 g/cm³", "family": "covalent amorphous films", "design": {"base": "C", "second": "Si", "second_percent": 21, "third": "B", "third_percent": 35, "fourth": null, "fourth_percent": 0, "packing": 98}, "nominal_atomic_percent": {"B": 35.0, "C": 44.0, "Si": 21.0}, "method": "One cell of this glass, which learned potentials quenched from the melt and DFT then relaxed. One cell's values scatter about the glass's. Springs hindered gas molecules from forming while it was hot, and where there is Si they also hinder any O from bonding to C or H. The density is an input. So fast a quench leaves far more dangling bonds than a real film has, and the composition may really crystallise or unmix. VASP then calculated the cells in r²SCAN+rVV10 at one k-point, without spin. A cell counts as relaxed if no force is over 0.15 eV/Å. A learned potential proposes how the ions follow a strain or a field, and directions in which it slides are pinned. That can leave one cell's modulus a fifth too high. The moduli are Voigt's averages, an upper bound. Neighbours are counted within 0.4 Å of the sum of their covalent radii but not across four-membered rings, and their means are over the atoms other than hydrogen. The mean bond length averages each kind of bond's median, and leaves out bonds to hydrogen. The formation energy is from the elements' crystals and molecules, whose runs had their own cutoff and k-meshes, with no correction. The electrons' responses are plain r²SCAN's. The spectrum is of independent electrons on a finer mesh, with the empty bands raised by HSE06's shift. The index is at 633 nm, from ε∞ in a finite field, with that spectrum's dispersion. A defect's absorption can pull a cell's index below √ε∞.", "check_against_measurements": {"summary": "Against measurements on deposited films, at their measured densities, this method's mean error, and its root-mean-square error in a change, were: Young's modulus 15% high and 31% (9 cases, and 4 with no value); index 31% high and 76% (10 cases, and 7 with no value); dielectric constant κ 4% low and 23% (13 cases, and 1 with no value). Over amorphous materials of all sorts, they were 1% high and 2% for 50 bond lengths, and 1% high and 13% for 53 coordination numbers. The index did no better than predicting no change. No formation energy or thermal conductivity was compared.", "properties": {"Young's modulus": {"bar": "missed, with an error in a change of 31%, against a bar of 22% and 143% for predicting no change", "least_change_taken_as_resolved": "37%"}, "dielectric constant κ": {"bar": "missed, with an error in a change of 23%, against a bar of 15% and 40% for predicting no change", "least_change_taken_as_resolved": "27%"}, "mean bond length": {"bar": "missed, with an error in a change of 2.7% among films, against a bar of 2% and 22% for predicting no change", "least_change_taken_as_resolved": "4%"}, "mean coordination number": {"bar": "missed, with an error in a change of 13% (15% among films), against a bar of 10% and 69% for predicting no change", "least_change_taken_as_resolved": "17%"}}, "failed": {"refractive index": "an error in a change of 76%, against a bar of 3.5% and 18% for predicting no change"}}, "atoms_in_the_cell": {"B": 34, "C": 43, "Si": 21}, "density_g_per_cm3": 2.629, "youngs_modulus_gpa": 299.526, "mean_coordination": 3.796, "mean_bond_length_angstrom": 1.751, "formation_energy_ev_per_atom": 0.2, "pressure_gpa": -2.229, "static_dielectric_constant": 12.414, "refractive_index": 2.993, "bulk_modulus_gpa": 180.338, "shear_modulus_gpa": 122.437, "electronic_dielectric_constant": 8.476, "hse06_gap_between_levels_at_gamma_ev": 1.233, "failures": [], "structure_from_the_learned_potential": {"cubic_cell_side_angstrom": 9.764, "positions_angstrom": {"B": [[0.641, 9.444, 2.388], [4.176, 5.538, 8.107], [5.562, 5.041, 1.64], [5.903, 6.308, 9.511], [6.181, 2.587, 3.847], [7.084, 3.924, 3.235], [0.33, 2.513, 2.263], [8.901, 7.933, 3.61], [3.999, 3.857, 3.115], [0.549, 5.663, 3.928], [2.653, 4.135, 2.082], [0.926, 5.719, 8.346], [6.353, 9.573, 4.576], [1.877, 7.198, 8.275], [5.119, 9.46, 6.285], [7.438, 3.026, 0.952], [2.669, 8.44, 6.758], [2.835, 1.425, 2.218], [7.265, 5.945, 4.31], [1.206, 3.19, 4.948], [2.717, 3.6, 7.445], [0.339, 7.301, 5.963], [2.593, 5.015, 3.616], [4.172, 9.741, 3.191], [9.117, 5.733, 7.445], [9.522, 6.935, 8.587], [1.496, 5.483, 2.089], [6.075, 1.896, 6.605], [5.129, 0.038, 0.807], [6.415, 1.026, 9.068], [9.262, 4.096, 3.604], [7.703, 4.01, 5.928], [8.95, 1.358, 9.565], [2.103, 9.635, 3.247]], "C": [[1.473, 4.7, 4.771], [2.985, 0.907, 3.825], [1.859, 2.682, 1.71], [4.171, 8.277, 6.453], [8.888, 7.15, 6.973], [3.439, 6.792, 8.814], [0.42, 1.862, 8.783], [3.681, 4.812, 6.819], [5.245, 8.729, 3.8], [6.95, 1.211, 3.971], [4.692, 1.18, 6.44], [9.089, 9.479, 3.175], [0.142, 2.622, 3.85], [7.862, 0.417, 8.836], [5.341, 6.573, 1.295], [1.745, 7.197, 6.642], [6.585, 9.248, 1.312], [2.168, 9.577, 7.796], [1.925, 6.986, 1.646], [6.456, 7.404, 8.552], [0.038, 5.106, 2.477], [9.234, 0.872, 6.177], [6.39, 3.339, 6.423], [7.959, 4.53, 4.43], [7.667, 7.016, 3.164], [1.984, 2.551, 6.222], [6.401, 2.552, 9.573], [4.029, 0.495, 1.771], [3.378, 2.676, 8.704], [0.34, 7.191, 4.34], [8.422, 4.374, 7.313], [6.114, 6.163, 5.39], [4.268, 4.114, 1.618], [5.022, 0.111, 9.011], [6.66, 9.072, 6.059], [3.299, 6.411, 4.193], [8.968, 7.331, 0.279], [1.452, 4.325, 8.406], [1.596, 8.683, 8.81], [8.688, 2.022, 1.3], [4.721, 3.227, 4.296], [7.073, 4.454, 1.736], [5.449, 4.98, 8.838]], "Si": [[0.817, 8.292, 0.746], [4.734, 3.422, 9.729], [1.796, 2.841, 9.632], [6.176, 7.859, 2.432], [7.677, 0.557, 6.982], [0.988, 1.148, 7.082], [2.523, 5.781, 5.799], [5.141, 4.482, 5.718], [8.4, 6.005, 1.718], [3.535, 1.964, 5.196], [4.715, 7.327, 4.91], [4.78, 8.131, 8.266], [8.898, 1.174, 4.445], [6.758, 3.862, 8.17], [2.013, 7.559, 3.459], [7.704, 0.639, 2.275], [3.539, 6.721, 0.844], [3.749, 1.016, 8.094], [7.056, 7.354, 6.719], [7.548, 8.522, 9.613], [0.062, 3.355, 7.825]]}}, "structure_relaxed_by_dft": {"cubic_cell_side_angstrom": 9.764, "positions_angstrom": {"B": [[0.654, 9.43, 2.436], [4.169, 5.54, 8.069], [5.611, 5.108, 1.604], [5.932, 6.334, 9.512], [6.184, 2.607, 3.788], [7.109, 3.892, 3.191], [0.334, 2.508, 2.229], [8.862, 7.957, 3.638], [4.005, 3.959, 3.111], [0.46, 5.698, 3.999], [2.606, 4.111, 2.135], [0.886, 5.624, 8.438], [6.368, 9.605, 4.57], [1.837, 7.127, 8.277], [5.141, 9.447, 6.278], [7.445, 3.023, 0.951], [2.721, 8.406, 6.759], [2.885, 1.445, 2.171], [7.281, 5.937, 4.307], [1.212, 3.181, 4.902], [2.694, 3.596, 7.39], [0.344, 7.295, 5.985], [2.59, 5.004, 3.644], [4.205, 0.006, 3.147], [9.048, 5.673, 7.5], [9.547, 6.87, 8.608], [1.442, 5.504, 2.124], [6.008, 1.866, 6.686], [5.206, 0.114, 0.791], [6.445, 1.047, 8.987], [9.288, 4.081, 3.641], [7.645, 3.969, 5.941], [8.979, 1.336, 9.584], [2.013, 9.71, 3.315]], "C": [[1.426, 4.718, 4.777], [2.996, 0.901, 3.8], [1.855, 2.724, 1.67], [4.216, 8.232, 6.481], [8.907, 7.094, 6.995], [3.408, 6.734, 8.84], [0.46, 1.803, 8.815], [3.678, 4.811, 6.798], [5.235, 8.746, 3.808], [6.942, 1.229, 3.957], [4.647, 1.145, 6.437], [9.085, 9.491, 3.258], [0.169, 2.617, 3.808], [7.898, 0.417, 8.863], [5.412, 6.623, 1.292], [1.744, 7.227, 6.624], [6.625, 9.269, 1.31], [2.21, 9.515, 7.826], [1.955, 6.922, 1.645], [6.486, 7.408, 8.545], [0.022, 5.142, 2.525], [9.173, 1.288, 6.296], [6.339, 3.297, 6.43], [7.957, 4.49, 4.445], [7.656, 7.03, 3.187], [2.027, 2.54, 6.17], [6.407, 2.559, 9.57], [4.126, 0.6, 1.749], [3.391, 2.703, 8.687], [0.288, 7.209, 4.383], [8.349, 4.354, 7.312], [6.125, 6.15, 5.372], [4.2, 4.31, 1.556], [5.043, 0.104, 8.997], [6.717, 9.082, 6.041], [3.293, 6.398, 4.204], [8.991, 7.322, 0.283], [1.333, 4.247, 8.171], [1.666, 8.618, 8.836], [8.709, 2.045, 1.291], [4.741, 3.238, 4.235], [7.089, 4.484, 1.709], [5.448, 5.021, 8.813]], "Si": [[0.848, 8.248, 0.805], [4.736, 3.459, 9.709], [1.785, 2.834, 9.562], [6.189, 7.904, 2.439], [7.643, 0.614, 7.042], [1.053, 1.118, 7.104], [2.505, 5.786, 5.811], [5.143, 4.47, 5.702], [8.387, 6.02, 1.745], [3.555, 1.956, 5.164], [4.732, 7.321, 4.908], [4.771, 8.103, 8.313], [8.875, 1.243, 4.473], [6.718, 3.858, 8.156], [1.997, 7.562, 3.477], [7.725, 0.644, 2.291], [3.585, 6.433, 0.9], [3.758, 1.03, 8.102], [7.054, 7.339, 6.705], [7.574, 8.534, 9.619], [9.679, 3.135, 7.63]]}}, "run_times": ["melt and quenches on learned NEPs in LAMMPS, and an anneal on PET-MAD-S 1.6, 6 runs (98 to 102 atoms): 5,032 to 5,472 s each on 4 vCPUs (AMD EPYC).", "r²SCAN+rVV10 relaxation in VASP, 5 runs (98 to 102 atoms): 226 to 673 s each on 16 vCPUs (AMD EPYC, Intel Xeon).", "r²SCAN response to a field in VASP, 3 runs (98 to 102 atoms): 390 to 715 s each on 16 vCPUs (AMD EPYC, Intel Xeon).", "r²SCAN+rVV10 force constants in VASP, 3 runs (98 to 102 atoms): 299 to 571 s each on 16 vCPUs (AMD EPYC, Intel Xeon).", "r²SCAN+rVV10 elastic constants in VASP, 5 runs (98 to 102 atoms): 493 to 1,121 s each on 16 vCPUs (AMD EPYC, Intel Xeon).", "HSE06 levels in VASP, 3 runs (98 to 102 atoms): 43 to 81 s each on 16 vCPUs (AMD EPYC).", "r²SCAN optical spectrum in VASP, 3 runs (98 to 102 atoms): 149 to 278 s each on 16 vCPUs (AMD EPYC, Intel Xeon)."]}